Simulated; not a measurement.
{"material": "amorphous Zr₅₀Ti₄₂La₈ oxide", "nominal_atomic_percent": {"La": 2.7, "O": 66.22, "Ti": 14.19, "Zr": 16.89}, "how_its_cells_were_made": "The learned potential PET-MAD-S 1.6 cooled 6 melts of about 99 atoms (starting temperature 3400 to 3800 K) at 75 to 240 K/ps, with its pressure corrected to DFT's, to 45% of their starting temperature, and then to 300 K in a few ps. VASP, in r²SCAN+rVV10 without spin, then relaxed each glass's atoms and volume at 0 K. Springs kept the hot anions from pairing. So fast a quench leaves more disorder than a real glass has, and the composition may really crystallise or unmix.", "cell": "Number 4 of 6. One cell's values scatter about the glass's.", "atoms_in_the_cell": {"La": 2, "O": 65, "Ti": 14, "Zr": 17}, "structure": {"method": "A learned potential's quench, last relaxed in r²SCAN+rVV10 by our DFT code.", "cubic_cell_side_angstrom": 10.531, "positions_angstrom": {"La": [[5.72, 5.22, 9.69], [0.26, 9.17, 0.13]], "O": [[5.53, 10.12, 8.49], [2.04, 0.16, 5.46], [6.81, 8.45, 0.66], [7.6, 1.22, 8.21], [3.28, 4.91, 8.6], [3.04, 2.4, 1.51], [10.46, 7.48, 8.52], [10.38, 4.68, 5.02], [9.79, 2.72, 8.38], [3.12, 9.66, 7.42], [9.22, 1.36, 3.37], [6.01, 2.63, 9.97], [5.08, 4.98, 3.43], [6.65, 3.18, 4.39], [3.98, 8.9, 0.97], [1.61, 0.27, 9.1], [2.24, 8.03, 9.69], [3.48, 1.98, 7.63], [5.71, 3.87, 7.76], [8.39, 4.41, 6.66], [9.51, 7.02, 3.32], [1.14, 2.22, 3.74], [9.1, 9.39, 1.98], [1.33, 2.92, 9.92], [5.01, 10.21, 5.31], [9.3, 7.19, 0.56], [7.46, 8.95, 6.78], [7.19, 7.46, 4.23], [7.0, 5.73, 1.32], [6.43, 5.52, 5.56], [3.05, 5.81, 1.34], [1.73, 5.12, 3.33], [2.44, 7.15, 6.77], [7.67, 6.93, 8.74], [9.82, 6.97, 6.13], [9.46, 2.39, 5.51], [5.3, 7.73, 2.73], [6.72, 10.07, 3.42], [3.43, 6.89, 4.17], [8.6, 2.99, 1.56], [6.04, 1.88, 6.26], [4.04, 0.94, 10.04], [5.0, 3.8, 1.32], [10.39, 0.12, 7.12], [3.13, 9.3, 3.44], [3.05, 4.51, 5.68], [6.41, 0.25, 0.65], [8.9, 9.52, 8.99], [3.86, 2.32, 3.98], [9.48, 9.46, 5.01], [0.29, 4.14, 1.65], [8.42, 4.76, 3.46], [0.73, 10.22, 3.33], [1.64, 0.33, 1.15], [4.52, 0.51, 2.34], [5.06, 7.7, 9.2], [6.48, 1.97, 2.31], [1.33, 7.68, 1.97], [0.65, 5.59, 10.16], [9.46, 1.14, 10.52], [1.26, 2.42, 6.69], [8.6, 4.67, 9.74], [1.24, 7.98, 4.74], [1.02, 4.9, 7.27], [5.11, 7.85, 5.74]], "Ti": [[10.14, 3.55, 6.73], [5.34, 6.56, 4.34], [5.09, 1.91, 0.9], [2.07, 0.74, 7.31], [2.68, 3.74, 7.22], [9.22, 0.93, 8.61], [3.29, 7.81, 2.41], [6.45, 9.06, 5.22], [2.25, 1.53, 10.46], [6.69, 3.75, 6.23], [10.44, 8.6, 3.62], [5.57, 9.54, 1.83], [9.25, 6.35, 9.51], [1.27, 5.82, 1.47]], "Zr": [[9.97, 3.33, 3.35], [8.51, 5.94, 5.09], [2.48, 0.8, 3.0], [7.86, 7.39, 2.04], [6.82, 4.0, 2.46], [5.54, 1.65, 8.26], [9.92, 3.37, 10.47], [1.88, 6.4, 8.6], [3.79, 9.28, 9.37], [1.51, 5.95, 5.28], [9.49, 8.71, 7.04], [5.62, 1.39, 4.24], [3.16, 8.76, 5.53], [6.87, 8.77, 9.13], [3.41, 4.02, 2.86], [0.02, 0.75, 4.99], [8.24, 0.78, 1.74]]}}, "density": {"method": "The volume that VASP's r²SCAN+rVV10 gave after the learned potential's quench.", "known_error": "It was 4% from the measured density (root mean square) in 45 oxide glasses and dense films.", "g_per_cm3": 5.03}, "thermal_conductivity": {"method": "Calculated by the harmonic theory of Allen and Feldman, in r²SCAN+rVV10 without spin, by our plane-wave PAW DFT code. That relaxed the cell's atoms again at its volume, to 0.003 eV/Å, and found its force constants by perturbation theory, at 500 eV and Γ. They were interpolated to 4×4×4 wavevectors, with the long-ranged forces of the Born charges. A mode's diffusivity sums its couplings to the others by the heat flux, and we gave that sum's delta function a Gaussian's standard deviation of 1.2 meV, which is four spacings of the lower half of the modes. The modes have Bose–Einstein statistics, and the structure is frozen at every temperature. Anharmonicity, the long free paths of sound waves, any electrons' heat and a film's interfaces are left out.", "known_error": "It usually reads low, and it failed its check on films. For about 55 bulk oxide glasses at room temperature, it gave a median 0.8 of the measured value, and 0.65 to 1.1 for eight in ten. About a quarter of those were measured as diffusivities, which we multiplied by our own heat capacities. For 19 oxide and nitride films the median was 0.8 too, but that range was 0.5 to 1.6, and it predicted the changes between one laboratory's films no better than assuming none. In–Zn and In–Ga–Zn oxides read 0.45 to 0.75, and no oxide of Hf or Zr could be checked. Other temperatures are nearly unchecked, and the cold values can be much lower still, as Si₃N₄'s was at 100 K.", "at_300_k_w_per_m_k": 1.09, "along_x_y_and_z_at_300_k_w_per_m_k": [1.02, 1.19, 1.05], "by_temperature_w_per_m_k": {"100 K": 0.495, "150 K": 0.72, "200 K": 0.885, "250 K": 1.0, "300 K": 1.09, "400 K": 1.19, "500 K": 1.25, "600 K": 1.28}}, "dielectric_response": {"method": "Perturbation theory in r²SCAN+rVV10 by our DFT code, on a shifted 2×2×2 mesh, with the ions' part from the harmonic modes at Γ. One soft mode can dominate that part in a cell.", "known_error": "These weren't themselves checked against measurements. In 356 oxide cells both constants were a median 2% above those of a method in VASP, whose static constant erred by about 25% against measured oxides. That one was 1.6 to 1.8 times too high for five of nine films with much La or Zr, and only 0.4 to 0.6 of the four highest measured constants, those of Nb₂O₅, SrTa₂O₆, LaLuO₃ and a bismuth borate.", "electronic_dielectric_constant": 5.08, "static_dielectric_constant": 30.2, "mean_born_charges_e": {"La": 4.57, "O": -2.59, "Ti": 4.82, "Zr": 5.38}}, "notes_on_the_results": {"remarks": ["1 of the 6 melts showed Bragg peaks at first, and ended amorphous only when cooled again, faster."]}, "run_times": ["r²SCAN+rVV10 relaxation, perturbation theory with a field and Allen–Feldman sums in our DFT code (98 atoms): 540 s on 16 vCPUs (AMD EPYC)."]}